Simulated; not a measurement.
{"formula": "Ag2GeTeO6", "space_group": "P-31c", "property": "relaxed structure and formation energy", "method": {"name": "r²SCAN", "program": "dft", "known_error": "On oxides and halides in our tests, it missed measured formation enthalpies by 0.07 eV per atom and volumes by 1% on average. Its competing phases and elements may have used any of our builds. Put on one zero, their energies agreed within 0.13 meV per atom in nine of ten, but about one magnetic run in fifty ended in another state."}, "notes": ["A learned potential took the relaxation's first steps, and DFT finished it. No distortion of lower symmetry was looked for, except any that an order of spins or orbitals brings, so the crystal may be unstable against one.", "The values with spin–orbit coupling rest on a further run, with no atom moved. All the others leave it out.", "The hull is built from a list of measured and predicted phases of these elements, in the same method. Most of those were relaxed by a learned potential and then loosely by DFT, which in a few left the potential's cell as it was.", "In our tests the cohesive energies of 22 transition metals missed by 0.4 eV per atom on average, and a compound carries its elements' errors in proportion.", "Our list of phases has no other structure of this formula, so none was compared.", "r²SCAN puts Cu's and Ag's filled d levels too high, so such a compound's gap is typically 0.8 to 1.5 eV too narrow, and can close."], "caution": "Some of these results are doubtful; see the notes after them.", "structure": {"cell": {"a": 5.117, "c": 11.317}, "sites": [["Ag", "4f", "1/3", "2/3", 0.535], ["Ge", "2c", "1/3", "2/3", 0.25], ["Te", "2a", 0, 0, 0.25], ["O", "12i", 0.0539, 0.3393, 0.1545]], "relaxed_in": "r²SCAN", "before_relaxation": {"source": "a guess, made by putting other elements into another crystal's structure, and relaxing or resizing it with learned potentials", "space_group": "P-31c", "cell": {"a": 5.131, "c": 11.292}, "sites": [["Ag", "4f", "1/3", "2/3", 0.5326], ["Ge", "2c", "1/3", "2/3", 0.25], ["Te", "2a", 0, 0, 0.25], ["O", "12i", 0.0527, 0.3403, 0.1541]]}}, "values": {"formation_energy_eV_per_atom": -1.032, "energy_above_hull_meV_per_atom": 0, "cohesive_energy_eV_per_atom": 3.93, "band_gap_eV": 0.6, "gap_is_direct": true, "least_direct_gap_eV": 0.6, "density_g_per_cm3": 6.63, "volume_Å3_per_atom": 12.83, "magnetic_order": "none", "formation_energy_with_spin_orbit_eV_per_atom": -1.023, "band_gap_with_spin_orbit_eV": 0.57, "least_direct_gap_with_spin_orbit_eV": 0.57, "dimensions_of_bonding": 3, "is_polar": false, "nearest_neighbours_Å": {"Ge–O": 1.9, "Te–O": 1.94, "Ag–O": 2.39}, "neighbours": {"Ag": "6 O (3 at 2.39 and 3 at 2.66 Å) and 3 Ag at 3.06 Å", "Ge": "6 O at 1.90 Å [GeO₆ octahedron, angles 81 to 99°]", "Te": "6 O at 1.94 Å [TeO₆ octahedron, angles 79 to 99°]", "O": "1 Ge at 1.90 Å, 1 Te at 1.94 Å (Ge–O–Te 100°) and 2 Ag at 2.39 and 2.66 Å"}, "shortest_distances_of_other_pairs_Å": {"Ag–Ge": 3.23}, "lowest_mixture_of_other_formulas": [{"formula": "Ag2TeO4", "space_group": "C2/c", "share_of_atoms": 0.7, "formation_energy_eV_per_atom": -0.679, "structure_is_from": "the Materials Project"}, {"formula": "GeO2", "space_group": "P4_2/mnm", "share_of_atoms": 0.3, "formation_energy_eV_per_atom": -1.818, "structure_is_from": "the Materials Project"}], "energy_above_that_mixture_meV_per_atom": -11}, "notes_on_the_results": {"notes": ["With a gap as narrow as this crystal's, r²SCAN can put the wrong valley lowest, as it does in Ge.", "Through its 6 O, Ag shares a face with 1 Ge, edges with 3 Ag, and corners with 3 Ge and 6 Te. Through its 6 O, Ge shares faces with 2 Ag, edges with 3 Te, and corners with 6 Ag. Through its 6 O, Te shares edges with 3 Ge, and corners with 12 Ag.", "The formation energy is relative to fcc Ag, diamond Ge, trigonal Te and O₂ molecules.", "The relaxed crystal is itself among the listed phases, one built by analogy with a form of Tl₂GeTeO₆.", "No lower state came from starting with parallel or opposed spins.", "The band gap is direct, at Γ."]}, "run_times": {"relaxation_and_ground_state": ["The learned potential PET-MAD, first guess at the structure, which DFT may not use (20 atoms): 9 s on 4 vCPUs (AMD EPYC).", "r²SCAN single point, 5 runs (20 atoms): from 7 s (75 k-points, light settings) to 19 s (256 k-points) on 4 vCPUs (AMD EPYC), summing to 65 s.", "r²SCAN relaxation (20 atoms, 75 k-points, 5 steps): 5 s on 16 vCPUs (AMD EPYC).", "r²SCAN single point with band energies (20 atoms, 108 k-points, bands at 86 k-points): 11 s on 16 vCPUs (AMD EPYC).", "r²SCAN single point with band energies (20 atoms, 108 k-points, bands at 3 k-points): 10 s on 4 vCPUs (AMD EPYC).", "r²SCAN+SOC single point with band energies (20 atoms, 75 k-points, bands at 9 k-points): 13 s on 16 vCPUs (AMD EPYC).", "Together these used 13 vCPU-minutes."]}}